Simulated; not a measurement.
{"formula": "Y2InNpO8", "space_group": "Cmmm", "property": "spin–orbit splittings at the band edges", "method": {"name": "r²SCAN with spin–orbit coupling", "program": "dft", "known_error": "In our tests on 11 semiconductors with no atom heavier than tellurium, r²SCAN's split-off energies were typically 5% under the measured ones (in Carrier and Wei, arXiv:cond-mat/0403409), while its gaps are usually too narrow, and its spin splittings have had only one test against measurement (Sakano et al., arXiv:1205.3005)."}, "notes": ["The bands, and so the gap, were made self-consistent with spin–orbit coupling, with no atom moved.", "The crystal has an inversion, which with time reversal keeps every level twofold, so no band's spins are split.", "Coordinates of k are in the reciprocal axes of the conventional cell.", "The remaining notes are on the crystal's structure and ground state.", "Where empty 5f levels set the gap, that in r²SCAN can be far narrower than a hybrid functional's, and we haven't tested it against measurement.", "With spin–orbit coupling a gap in r²SCAN is usually too narrow, so it needn't be nearer the real one than the gap without."], "values": {"r²SCAN_gap_without_the_coupling_eV": 1.18, "r²SCAN_gap_with_the_coupling_eV": 0.92, "valence_top_at": "zone-boundary point k = (0, 0, 0.5)", "conduction_bottom_at": "zone-boundary point k = (0, 1, 0)", "valence_spin_splitting_meV": 0, "valence_spin_splitting_coefficient_α_eV_Å": 0, "conduction_spin_splitting_meV": 0, "conduction_spin_splitting_coefficient_α_eV_Å": 0}, "structure": {"cell": {"a": 6.875, "b": 7.202, "c": 6.939}, "sites": [["Y", "4k", 0, 0, 0.2411], ["In", "2b", 0.5, 0, 0], ["Np", "2c", 0.5, 0, 0.5], ["O", "4g", 0.2053, 0, 0], ["O", "4h", 0.2101, 0, 0.5], ["O", "8n", 0, 0.3162, 0.2778]], "relaxed_in": "r²SCAN", "starting_structure": "a calculated one from the Alexandria database"}, "ground_state": {"method": "r²SCAN", "program": "dft", "energy_above_hull_meV_per_atom": 93, "magnetic_order": "none"}, "notes_on_the_results": {"notes": ["Without the coupling, neither edge is a threefold level that lies clear of the other bands, so no split-off energy is given."]}, "run_times": {"this_property": ["r²SCAN+SOC single point with band energies (12 atoms, 72 k-points, with a search for the band edges over many further k-points): 89 s on 16 vCPUs (Intel Xeon)."]}}